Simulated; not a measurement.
{"formula": "Sr2AlIrO6", "space_group": "Fm-3m", "property": "magnetic ground state among collinear orders", "method": {"name": "r²SCAN", "program": "dft", "known_error": "On oxides and halides that come out as metals without a U in our tests, it told rightly whether a magnet has a net moment or is an antiferromagnet in 25 of 44, and gave moments to 32 of 38 that have no magnetic order. Its competing phases and elements may have used any of our builds. Put on one zero, their energies agreed within 0.13 meV per atom in nine of ten, but about one magnetic run in fifty ended in another state."}, "notes": ["The moments are spins alone, and a site's is that within a sphere whose radius is about 0.4 of its atom's shortest bond. That holds only a third to three quarters of a 4d or 5d ion's spin.", "The values with spin–orbit coupling rest on a further run, with no atom moved and the spins started along c. All the others leave it out.", "Without a U, r²SCAN can turn an insulating oxide or halide with moments into a metal.", "The magnetic orders were compared without spin–orbit coupling, which is strong on Ir, and can change which is lowest.", "r²SCAN can give a metal moments that are too large, or that the real one lacks, and can choose the wrong order."], "caution": "Some of these results are doubtful; see the notes after them.", "values": {"magnetic_order": "antiferromagnetic", "kind_of_order_is_decided_in_this_method": true, "net_moment_μB_per_formula_unit": 0.0, "site_moments_μB": {"Ir": [0.69, -0.69], "O": [0.11, -0.11]}, "with_spin_orbit": {"sizes_of_spin_moments_μB": {"Ir": 0.56}}, "without_it_on_the_same_k_points": {"sizes_of_spin_moments_μB": {"Ir": 0.68}}, "list_of_orders": [{"order": "the ground state's order (spins opposed in half of the Ir–Ir pairs at 5.45 Å)", "energy_meV_per_magnetic_atom": -5.4}, {"order": "parallel spins", "energy_meV_per_magnetic_atom": 0}, {"order": "spins opposed in 7/12 of the Ir–Ir pairs at 5.45 Å", "energy_meV_per_magnetic_atom": 6.4}, {"order": "spins opposed in 2/3 of the Ir–Ir pairs at 5.45 Å", "energy_meV_per_magnetic_atom": 34}]}, "structure": {"cell": {"a": 7.707}, "sites": [["Sr", "8c", 0.25, 0.25, 0.25], ["Al", "4a", 0, 0, 0], ["Ir", "4b", 0.5, 0.5, 0.5], ["O", "24e", 0.2456, 0, 0]], "relaxed_in": "r²SCAN", "starting_structure": "a calculated one from the Alexandria database"}, "ground_state": {"method": "r²SCAN", "program": "dft", "energy_above_hull_meV_per_atom": 0}, "notes_on_the_results": {"notes": ["By their coarse meshes of k-points, the list's energies can be several meV off.", "Spins are opposed in half of the Ir–Ir pairs at 5.45 Å and in all at 7.71 Å. The spins form alternating (111) layers, 4.4 Å apart.", "This is the lowest state found from nine collinear starts. The list's distances and energies, per Ir, are from rougher runs with fewer k-points, on the structure relaxed from parallel spins. With the two compared states relaxed and with the full k-points, this state lies 24 meV per Ir below parallel spins. The list leaves out the state without moments, which lies at +100.", "The Ir ions lie on a symmetry axis and, by a rough count from the net moment, may have their d level partly filled. Uniform strains that split it led to no clearly lower state, but no run started from a Jahn–Teller distortion that alternates from ion to ion. So r²SCAN could have missed a gap that needs such a distortion, or an order of the orbitals or charges.", "By the formula's charges, its Ir has four 5d electrons, and in an octahedron spin–orbit coupling usually leaves such an ion with no moment (J = 0). So the real crystal may well have no moments on Ir, and no order of them. In our tests K₂OsBr₆ and Ba₂YIrO₆ kept their moments even with the coupling, though both are really non-magnetic (Warzanowski et al., doi:10.1103/PhysRevB.108.125120, 2023; and Hammerath et al., arXiv:1707.06027, 2017)."]}}